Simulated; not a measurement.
{"formula": "PuReB2", "space_group": "Pnma", "property": "orbital make-up of the electronic states", "method": {"name": "r²SCAN, with Löwdin's projections of the states", "program": "our DFT code", "known_error": "In our tests on 61 crystals, our DFT code and VASP agreed within 0.05 eV on a centre and 1 point on a share nine times in ten, but another choice of orbitals often changes a share by 10 to 60% of itself, and typically moves a centre by 0.1 eV, or by 0.3 for an early metal's d and 0.7 for a metal's p."}, "notes": ["Our DFT code projects the states on free atoms' orbitals, made orthogonal by Löwdin's method, and our own script averages over energy, so counts and shares are approximate.", "A shell's centre is the mean energy of the middle 80% of its filled states, over all its element's atoms, and its marks are the means around their 10% and 90% points. Its count includes its share of the bonds, so a formally empty shell has one too.", "Energies are from the Fermi level, and states are counted down to −12 eV, or −17 for Pu 6d and B 2p. A shell may have gaps between its marks, so its centre is a mean and needn't be a level. Weight in a distant band can pull a mark far out, and the centre too.", "In reality the 5f states of Pu are much changed by spin–orbit coupling and by correlation, which are left out, so their figures are only a rough guide.", "Densities of states are of both spins, and are converged to about 5%, except beside narrow peaks and in dips. Those at the Fermi level are averaged over about 0.1 eV, so beside a steep edge they take in its tail.", "The rest of the states lies in shells that aren't named, such as most elements' outer s, or in no orbital, as between the atoms. Most metals' empty p shells aren't projected on, so their neighbours' counts and shares take in part of that weight.", "The d shell of Pu is wide enough to take in part of the neighbours' states, so its weight in the filled states and at the Fermi level can be too high.", "These states are calculated without spin–orbit coupling, which would split Re 5d.", "The remaining notes are on the crystal's structure and ground state.", "A partly filled 5f shell has several states in r²SCAN, and a calculation can end in one that is up to 0.1 eV per atom above the lowest, with another gap and another ranking of the magnetic orders. In our tests, r²SCAN's volumes for metals with moments on plutonium ran from 6% too small to 10% too large.", "The ground state's moments on plutonium are the spins alone, without the orbital moments that spin–orbit coupling brings. The real moments on plutonium, and their order, may be quite different, and in many such metals they vanish.", "DFT can miss strong correlation in the 5f bands of plutonium, so the real states at the Fermi level may be quite different.", "r²SCAN can give a metal moments that are too large, or that the real one lacks, and can choose the wrong order."], "caution": "The crystal's structure or ground state is in some doubt; see the notes after the results.", "values": {"filled_shells": {"Pu 6d": {"electrons_per_atom": 2.5, "centre_eV": -3.47, "lower_mark_eV": -8.9, "upper_mark_eV": -0.8}, "Pu 5f": {"electrons_per_atom": 5.2, "centre_eV": -1.31, "lower_mark_eV": -2.6, "upper_mark_eV": -0.3}, "Re 5d": {"electrons_per_atom": 5.7, "centre_eV": -2.92, "lower_mark_eV": -6.4, "upper_mark_eV": -0.8}, "B 2p": {"electrons_per_atom": 2.3, "centre_eV": -4.2, "lower_mark_eV": -8.5, "upper_mark_eV": -1.3}}, "states_at_the_fermi_level_per_eV_per_atom": 0.75, "mean_states_per_eV_per_atom_in_ranges_from_the_fermi_level": {"−1.5 to 0 eV": 0.94, "−0.3 to 0 eV": 0.7, "0 to 0.3 eV": 0.73, "0 to 1.5 eV": 0.69}, "shares_at_the_fermi_level_percent": {"Pu 5f": 59, "Re 5d": 20, "Pu 6d": 10, "B 2p": 8, "the rest": 3}, "states_at_the_fermi_level_per_eV_per_atom_of_its_element": {"Pu 6d": 0.3, "Pu 5f": 1.78, "Re 5d": 0.6, "B 2p": 0.12}}, "structure": {"cell": {"a": 5.897, "b": 5.326, "c": 6.475}, "sites": [["Pu", "4c", 0.0058, 0.25, 0.157], ["Re", "4c", 0.1816, 0.25, 0.6897], ["B", "8d", 0.1302, 0.5787, 0.4635]], "relaxed_in": "r²SCAN", "starting_structure": "a calculated one from the Materials Project"}, "ground_state": {"method": "r²SCAN", "program": "our DFT code", "energy_above_hull_meV_per_atom": 31, "magnetic_order": "antiferromagnetic"}, "notes_on_the_results": {"notes": ["Within 1.5 eV of the Fermi level the density of states, per eV and atom and averaged over about 0.1 eV, is highest (1.28) at the lower end of that range. Within 1.5 eV of the Fermi level it is lowest (0.17) at +1.35 eV.", "The remaining notes are on the crystal's structure and ground state.", "In its magnetic order, a distortion strains the crystal by up to 0.3% and shifts atoms by up to 0.02 Å, which is averaged out in the structure that is given."]}, "run_times": {"this_property": ["Our DFT code, r²SCAN single point with density of states (32 atoms, 150 k-points, 704-point k-mesh for the density of states, spin-polarised): 6.6 min on 32 vCPUs (AMD EPYC)."]}}